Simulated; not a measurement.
{"property": "migration barrier of a dopant or an impurity", "host": "Al2O3", "host_structure": "θ-phase", "guest": "P", "defect": "interstitial P", "charge": -1, "unpaired_electrons": 0, "choice_of_charge": "A rough first look in r²SCAN tried the charges +5, +3, +1 and −1. This one was taken as the lowest of those over part of the gap. It needn't be the stable one at a given Fermi level.", "definition": "The highest point of the lowest path that was found on which the guest can travel without end in at least one direction, counted from the defect's lowest form (a form is a relaxed local minimum), at a fixed charge and spin. As for diffusion in equilibrium, the path needn't pass through that form, though a guest that starts there has to get out of it first. The guest may take a host atom's site while that atom stays beside it (within 3.3 Å for the lowest form, unless the path has a lower one, and about 4.7 Å on the way, or 0.3 Å more in the larger cell). It leaves out the energy to form the defect, and any trapping at others.", "method": "Plane-wave PAW DFT in our DFT code, on the host's r²SCAN lattice, with the supercell fixed and all atoms free. Forms were relaxed from many starts and joined by climbing-image elastic bands, in r²SCAN at 420 eV, in 100 sites with one mean-value k-point. The search then went on from its low forms and hops in 240 sites with the Γ point. In all it took 121 relaxations and 130 bands in r²SCAN. r²SCAN's barrier is from single points on the deciding structures, at 520 eV with one mean-value k-point. HSE06's adds to each of those the change from r²SCAN to HSE06 in the 100-site cell, where both relaxed the forms and the bands. HSE06 had no search of its own. The barrier has no spin polarisation. Single points at 420 eV, with the searches' k-points, then tested the lowest form and the highest saddle against r²SCAN's triplet and, if that lay under 2.5 eV above, against a start with opposite spins. Warnings about magnetism can come from those. A charged cell has a uniform background, and no correction, which would nearly cancel in a barrier. There is no zero-point, thermal, spin–orbit or added dispersion term.", "known_errors": "Against measured barriers of interstitials, r²SCAN missed 13 in covalent semiconductors, mostly silicon, by 0.11 eV on average (at worst 0.75 too low); 5 of H, Li and He in TiO₂, SnO₂ and In₂O₃ by 0.42 eV on average (at worst 1.15 too low); and 10 loosely measured ones, most in nitrides, by 0.43 eV on average (at worst 1.15 too low). HSE06 did about as well. None was of a halogen or in HfO₂, ZrO₂ or Al₂O₃, and a measured barrier can include trapping or be along a harder direction. The search can miss a lower form or path. A second one, with other random starts and twice the effort, moved 3 of 97 barriers by over 0.1 eV. VASP, on the same structures, came within 0.02 eV of 18 r²SCAN barriers of closed-shell defects in hosts with a gap, on average, and 0.11 at worst.", "doubts": ["Some of these results are doubtful; see the notes after them."], "migration_barrier_eV": {"r2SCAN": 0.61, "HSE06": 0.61}, "r2SCAN_barrier_is_for_travel": "along [0 1 0]", "directions": {"about": "These are r²SCAN's as relaxed, and those by extent count from form A. Directions and planes are in the conventional cell, and stand for their equivalents, which together may span more dimensions than one path does. All but the lowest had a lighter search, and so are upper bounds.", "r2SCAN_barriers_by_extent_of_travel_eV": {"along [0 1 0]": 0.61, "within the (2 0 -1) plane": 3.33}, "if_it_never_rests_on_a_host_site": {"r2SCAN_barrier_eV": 0.14, "from_a_form_whose_r2SCAN_energy_is_eV": 0.46, "which_is": "P between the sites. Nearest to the guest are 1 O at 1.66 Å."}}, "path": {"about": "Structures and energies here are r²SCAN's as relaxed, before the final single points, and energies count from form A. A letter stands for all of a form's copies by symmetry, and a hop may be taken either way. Up to five of the lowest forms are listed, with those on the path. Other atoms than those named may lie well off their sites.", "forms": {"A": {"r2SCAN_energy_eV": 0.0, "is": "P on a site of O, with a displaced O atom 1.6 Å from it. Nearest to the guest are 1 O at 1.58 Å."}, "B": {"r2SCAN_energy_eV": 0.46, "is": "P between the sites. Nearest to the guest are 1 O at 1.66 Å."}, "C": {"r2SCAN_energy_eV": 0.9, "is": "P 0.7 Å from a site of O, with a displaced O atom 1.6 Å from it. Nearest to the guest are 1 O at 1.61 Å."}, "D": {"r2SCAN_energy_eV": 0.92, "is": "P 1.0 Å from a site of O, with a displaced O atom 1.7 Å from it. Nearest to the guest are 1 O at 1.68 Å."}, "E": {"r2SCAN_energy_eV": 2.51, "is": "P 0.8 Å from a site of O, with a displaced O atom 1.7 Å from it. Nearest to the guest are 1 O at 1.72 Å."}}, "hops": [{"hop": 1, "between": ["B", "B"], "largest_moves": "P by 1.6 Å", "r2SCAN_energies_along_it_eV": [0.46, 0.48, 0.61, 0.53, 0.46], "is_the_highest": true}], "a_sequence_of_hops_that_repeats": [1], "at_the_highest_saddle": "Nearest to the guest are 2 O at 1.91 Å and 2 Al at 2.17 Å.", "r2SCAN_top_of_the_lowest_path_found_that_passes_through_A_as_relaxed_eV": 1.8}, "r2SCAN_as_relaxed_by_sites_in_the_supercell_eV": {"100": 0.64, "240": 0.61, "100, for the larger cell's form and saddle": 0.64}, "structures": {"about": "The cells are the host's r²SCAN ones. The atoms are those within 4.5 Å of the guest, in Å from it, as r²SCAN relaxed them. The saddle needn't lie beside the lowest form.", "space_group": "C2/m (12)", "conventional_cell_ang": [[11.807, 0.0, 0.0], [0.0, 2.909, 0.0], [-1.365, 0.0, 5.451]], "supercell_ang": [[2.729, 8.728, -10.903], [2.729, -8.728, -10.903], [-13.171, 0.0, 5.451]], "lowest_form": ["P 0.00 0.00 0.00", "O 1.56 0.00 0.28", "Al -0.69 0.00 -2.07", "Al -0.52 1.63 1.43", "Al -0.52 -1.64 1.42", "O -0.63 0.00 2.76", "O 1.36 -1.59 2.04", "O 1.36 1.59 2.04", "O -2.35 -1.49 0.97", "O -2.35 1.49 0.98", "O -1.56 1.52 -2.01", "O -1.56 -1.52 -2.01", "Al 2.62 1.37 0.64", "Al 2.62 -1.37 0.64", "O -0.18 3.02 0.17", "O -0.18 -3.03 0.17", "O 0.80 0.00 -2.99", "O 2.44 1.56 -1.17", "O 2.45 -1.56 -1.17", "Al -3.23 0.00 0.66", "Al -0.53 2.88 -1.55", "Al -0.53 -2.89 -1.55", "Al 2.62 0.00 -2.19", "Al 1.18 0.00 3.31", "O -3.62 0.00 -1.06", "O 3.73 0.00 1.00", "O -0.67 2.99 2.69", "O -0.66 -2.99 2.69", "O 0.75 2.90 -2.83", "O 0.75 -2.91 -2.83", "Al -3.37 1.48 -2.20", "Al -3.37 -1.48 -2.20", "Al -1.94 0.00 3.94", "Al -3.27 2.94 0.65", "Al -3.27 -2.94 0.65"], "highest_saddle": ["P 0.00 0.00 0.00", "O 1.60 0.70 -0.77", "O -1.60 -0.70 0.77", "Al -1.59 -0.70 -1.29", "Al 1.59 0.70 1.29", "Al 1.63 -0.82 -1.88", "Al -1.63 0.82 1.88", "O -0.30 -0.79 -2.61", "O 0.30 0.79 2.61", "Al -1.51 2.06 -1.02", "Al 1.51 -2.06 1.02", "O 1.40 -2.28 -0.73", "O -1.40 2.28 0.73", "O -2.60 0.73 -1.47", "O 2.60 -0.73 1.47", "O -0.26 2.15 -2.37", "O 0.26 -2.15 2.37", "Al 1.59 2.20 -1.82", "Al -1.59 -2.20 1.82", "O -2.52 -2.18 -1.44", "O 2.52 2.18 1.44", "O 1.71 0.70 -3.21", "O -1.71 -0.70 3.21", "O 1.21 3.61 -0.60", "O -1.21 -3.61 0.60", "O 3.46 -0.79 -1.51", "O -3.46 0.79 1.51", "Al -0.12 0.68 -3.81", "Al 0.12 -0.68 3.81", "Al 1.58 3.63 1.12", "Al -1.58 -3.63 -1.12", "O 1.72 -2.22 -3.20", "O -1.72 2.22 3.20", "O 3.42 2.22 -1.47", "O -3.42 -2.22 1.47", "O -0.29 -3.66 -2.38", "O 0.29 3.66 2.38", "Al 1.58 -3.70 -1.79", "Al -1.58 3.71 1.79", "Al -0.13 -2.19 -3.82", "Al 0.13 2.19 3.82", "Al 4.27 0.71 -1.13", "Al -4.27 -0.71 1.13"]}, "notes_on_the_results": {"doubts": ["The lowest form's or the saddle's largest moves, in the smaller cell and then in HSE06, add up to over 0.8 Å, so HSE06's value is less sure."]}, "warnings_in_any_run_including_those_set_aside": {"cutoff_below_recommended": "The cutoff of 420 eV is below the recommended 500 eV.", "barrier_in_doubt": "The path is highest at an end point, so it has no barrier, to the accuracy of force_tolerance.", "neb_end_point": "The last end point is at least 0.006 eV higher than another geometry on the same side of the energy maximum, so the barrier from this end point is underestimated."}, "run_times": ["a first look at one charge, with several r²SCAN relaxations side by side, in our DFT code (101 atoms): 273 s on 16 vCPUs (AMD EPYC).", "a stretch of the search, which is many r²SCAN relaxations and elastic bands, in our DFT code, 4 runs (101 to 241 atoms): 471 to 6,421 s each on 16 vCPUs (AMD EPYC).", "r²SCAN single point, in our DFT code, 2 runs (101 atoms): 15 to 16 s each on 16 vCPUs (AMD EPYC).", "r²SCAN single point, at the higher cutoff and on the finer mesh, in our DFT code, 2 runs (241 atoms): 29 to 36 s each on 16 vCPUs (AMD EPYC).", "relaxations in r²SCAN and then in HSE06, in our DFT code (101 atoms): 53 s on 16 vCPUs (AMD EPYC).", "elastic bands in r²SCAN and then in HSE06, with their ends' relaxations, in our DFT code (101 atoms): 362 s on 16 vCPUs (AMD EPYC).", "HSE06 single point, in our DFT code (101 atoms): 34 s on 16 vCPUs (AMD EPYC).", "r²SCAN single points that test a closed shell against spin-polarised states, in our DFT code, 3 runs (101 to 241 atoms): 36 to 112 s each on 16 vCPUs (AMD EPYC)."]}